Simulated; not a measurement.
{"formula": "RbPuSnI6", "space_group": "P312", "property": "lattice thermal conductivity", "of": {"temperature_K": 300}, "method": {"name": "harmonic phonons by finite displacements in r²SCAN+rVV10", "program": "The DFT code for the forces and phonopy 4.13 for the interpolation, with our own scripts for the force constants and sums"}, "notes": ["Its magnetic state has less symmetry than its space group, as has any distortion that comes with it, which can split modes, and where it makes two kinds of one named point, the softer is listed.", "The vibrations are calculated without spin–orbit coupling, which can shift them with such heavy atoms.", "We haven't tested the vibrations of any compound of Np, Pu, Am or Cm against measurement.", "The remaining notes are on the crystal's structure and ground state.", "A partly filled 5f shell has several states in r²SCAN, and a calculation can end in one that is up to 0.1 eV per atom above the lowest, with another gap and another ranking of the magnetic orders.", "r²SCAN puts the filled 5f levels of plutonium too high and the empty ones too low, so the real gap may be much wider than r²SCAN's, as it was by 1.5 to 2 eV in our tests of three dioxides.", "With spin–orbit coupling a gap in r²SCAN+rVV10 is usually too narrow, so it needn't be nearer the real one than the gap without.", "r²SCAN+rVV10 can choose the wrong magnetic order, or give one to a crystal that really has none."], "caution": "Some of these results are doubtful; see the notes after them.", "values": {"conductivity_W_per_m_K": null}, "structure": {"cell": {"a": 8.08, "c": 7.541}, "sites": [["Rb", "1a", 0, 0, 0], ["Pu", "1d", "1/3", "2/3", 0.5], ["Sn", "1f", "2/3", "1/3", 0.5], ["I", "6l", 0.0058, 0.3753, 0.259]], "relaxed_in": "r²SCAN+rVV10", "starting_structure": "a calculated one from the Alexandria database"}, "ground_state": {"method": "r²SCAN+rVV10", "program": "dft", "energy_above_hull_meV_per_atom": 36, "magnetic_order": "ferromagnetic", "kind_of_order_is_decided_in_this_method": false}, "notes_on_the_results": {"notes": ["No conductivity was calculated, since the Boltzmann equation needs every phonon to be real.", "Harmonic force constants are symmetric, but those from this crystal's frozen waves depart from that by up to 0.83 eV/Å², where under 0.01 is usual. So the waves' forces are unsound, perhaps because the electrons didn't keep one state as the atoms moved, and they don't show whether the crystal would distort. None of the spectrum's numbers counts as a value.", "There are imaginary modes at 5 of the 6 wavevectors that were calculated. The lowest calculated mode is 59i cm⁻¹ at A. It has 87% of its kinetic energy on I. I moves furthest.", "The remaining notes are on the crystal's structure and ground state.", "The ground state's moments on plutonium are the spins alone, without the orbital moments that spin–orbit coupling brings. The real moments on plutonium, and their order, may be quite different, or they may vanish.", "The magnetic order is undecided, since the lowest states are too close to rank with confidence.", "A distortion to a lower symmetry strains the crystal by up to 0.5% and shifts atoms by up to 0.03 Å, which is averaged out in the structure that is given."], "on_the_method": {"known_error": "This calculation's forces are unsound, so the errors that the method had in our tests don't apply to it."}}, "run_times": {"this_property": ["r²SCAN+rVV10 single point, 128 runs (spin-polarised): from 8.4 min (9 atoms, 4×4×4 k-mesh) to 80 min (18 atoms, 32 k-points) on 16 vCPUs, summing to 71 h.", "PBEsol+U single point, 5 runs (spin-polarised): from 88 s (18 atoms, 8 k-points, light settings) to 3.5 min (9 atoms, 90 k-points) on 4 vCPUs (Intel Xeon), summing to 13 min.", "PBEsol+U single point (18 atoms, 12 k-points, spin-polarised): 3.8 min on 16 vCPUs (Intel Xeon).", "PBEsol+U search for the lowest filling of the orbitals, 2 runs (18 atoms, 4 k-points, spin-polarised, light settings): 2.0 to 10 min each on 4 vCPUs (Intel Xeon).", "PBEsol+U relaxation, 2 runs (18 atoms, spin-polarised): 6.4 min (48 k-points, 2 steps) and 6.8 min (12 k-points, 8 steps) on 16 vCPUs (Intel Xeon).", "PBEsol+U single point with band energies, 3 runs (9 atoms, 90 k-points, spin-polarised): from 66 s (bands at 30 k-points) to 90 s (bands at 34 k-points) on 16 vCPUs (Intel Xeon), summing to 3.9 min.", "PBEsol+U DFPT permittivity and Born charges with their ground state (9 atoms, 32 k-points, 240-point k-mesh for the field's response in a reduced basis, spin-polarised): 7.6 min on 32 vCPUs (Intel Xeon).", "phonopy, phonon spectrum and thermal properties from given force constants (9 atoms): 3 s on 4 vCPUs (AMD EPYC).", "phonopy, phonon density of states from given force constants (9 atoms): 2 s on 4 vCPUs (AMD EPYC).", "Together these used 1151 vCPU-hours."]}}